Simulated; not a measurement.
{"formula": "Ag3Au4In", "space_group": "I4/mmm", "property": "orbital make-up of the electronic states", "method": {"name": "r²SCAN, with Löwdin's projections of the states", "program": "our DFT code", "known_error": "In our tests on 61 crystals, our DFT code and VASP agreed within 0.05 eV on a centre and 1 point on a share nine times in ten, but another choice of orbitals often changes a share by 10 to 60% of itself, and typically moves a centre by 0.1 eV, or by 0.3 for an early metal's d and 0.7 for a metal's p."}, "notes": ["Our DFT code projects the states on free atoms' orbitals, made orthogonal by Löwdin's method, and our own script averages over energy, so counts and shares are approximate.", "A shell's centre is the mean energy of the middle 80% of its filled states, over all its element's atoms, and its marks are the means around their 10% and 90% points. Its count includes its share of the bonds, so a formally empty shell has one too.", "Energies are from the Fermi level, and states are counted down to −12 eV, or −17 for In 5s and In 5p. A shell may have gaps between its marks, so its centre is a mean and needn't be a level. Weight in a distant band can pull a mark far out, and the centre too.", "Densities of states are of both spins, and are converged to about 5%, except beside narrow peaks and in dips. Those at the Fermi level are averaged over about 0.1 eV, so beside a steep edge they take in its tail.", "These states are calculated without spin–orbit coupling, which would split Au 5d and In 5p."], "caution": "Some of these results are doubtful; see the notes after them.", "structure": {"cell": {"a": 4.187, "c": 16.319}, "sites": [["Ag", "2a", 0, 0, 0], ["Ag", "4e", 0, 0, 0.2483], ["Au", "8g", 0, 0.5, 0.1261], ["In", "2b", 0, 0, 0.5]], "relaxed_in": "r²SCAN", "starting_structure": "a calculated one from the Alexandria database"}, "values": {"filled_shells": {"Ag 4d": {"electrons_per_atom": 9.9, "centre_eV": -4.74, "lower_mark_eV": -6.3, "upper_mark_eV": -3.1}, "Au 5d": {"electrons_per_atom": 9.7, "centre_eV": -4.52, "lower_mark_eV": -6.2, "upper_mark_eV": -2.9}, "In 5s": {"electrons_per_atom": 1.4, "centre_eV": -6.05, "lower_mark_eV": -9.0, "upper_mark_eV": -1.0}, "In 5p": {"electrons_per_atom": 2.4, "centre_eV": -4.13, "lower_mark_eV": -7.3, "upper_mark_eV": -0.6}}, "states_at_the_fermi_level_per_eV_per_atom": 0.25, "mean_states_per_eV_per_atom_in_ranges_from_the_fermi_level": {"−1.5 to 0 eV": 0.28, "−0.3 to 0 eV": 0.28, "0 to 0.3 eV": 0.23, "0 to 1.5 eV": 0.26}, "shares_at_the_fermi_level_percent": {"In 5p": 18, "Au 5d": 16, "In 5s": 7, "Ag 4d": 6, "the rest": 53}, "states_at_the_fermi_level_per_eV_per_atom_of_its_element": {"Ag 4d": 0.039, "Au 5d": 0.078, "In 5s": 0.14, "In 5p": 0.37}}, "ground_state": {"method": "r²SCAN", "program": "our DFT code", "energy_above_hull_meV_per_atom": 19, "magnetic_order": "none"}, "notes_on_the_results": {"notes": ["Within 1.5 eV of the Fermi level the density of states, per eV and atom and averaged over about 0.1 eV, is highest (0.32) at −0.45 eV. Within 1.5 eV of the Fermi level it is lowest (0.23) at +0.15 eV.", "The rest of the states lies in shells that aren't named, such as most elements' outer s, or in no orbital, as between the atoms. At the Fermi level it is so large that the named shells are a poor description. Most metals' empty p shells aren't projected on, so their neighbours' counts and shares take in part of that weight."]}, "run_times": {"this_property": ["Our DFT code, r²SCAN single point with density of states (8 atoms, 9×9×9 k-mesh, 16×16×16 k-mesh for the density of states): 23 s on 16 vCPUs (AMD EPYC)."]}}